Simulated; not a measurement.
{"formula": "Mg2Co5SnB2", "space_group": "P4/mbm", "property": "a calculation that gave no result", "of": {"calculation": "magnetocrystalline anisotropy", "settings": {"functional": "r2SCAN", "self-consistent": false}}, "method": {"name": "magnetocrystalline anisotropy, for the crystal as relaxed in r²SCAN", "program": "dft"}, "notes": ["The remaining notes are on the crystal's structure and ground state.", "r²SCAN puts the magnetic metals Cr, Fe and Co too low in energy beside many of their compounds, so one that has been made can seem unstable, most of all where that element is among its competing phases.", "r²SCAN can give a metal moments that are too large, or that the real one lacks, and can choose the wrong order."], "structure": {"cell": {"a": 8.881, "c": 2.893}, "sites": [["Mg", "4g", 0.1763, 0.6763, 0], ["Co", "2c", 0, 0.5, 0.5], ["Co", "8j", 0.0704, 0.2297, 0.5], ["Sn", "2a", 0, 0, 0], ["B", "4g", 0.3814, 0.8814, 0]], "relaxed_in": "r²SCAN", "starting_structure": "a calculated one from the Alexandria database"}, "ground_state": {"method": "r²SCAN", "program": "dft", "energy_above_hull_meV_per_atom": 80, "magnetic_order": "ferrimagnetic", "kind_of_order_is_decided_in_this_method": false}, "notes_on_the_results": {"notes": ["The anisotropy is not settled, since the spins' response to spin–orbit coupling comes out unstable. An unstable response may be the method's fault, or the calculated collinear order may be no minimum."]}, "run_times": {"this_calculation": ["r²SCAN single point with force-theorem magnetic anisotropy, stopped by an error, 3 runs (20 atoms, 162 k-points, spin-polarised): 2.4 to 4.5 min each on 16 vCPUs, summing to 11 min."]}}